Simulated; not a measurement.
{"formula": "BaSn2O2(OH)2", "space_group": "P2_1/m", "property": "electric field gradients and quadrupole couplings", "method": {"name": "r²SCAN+rVV10", "program": "dft", "known_error": "In our tests on 74 crystals, 83 quadrupole couplings of various elements lay typically 10% from the measured ones, and within 25% four times in five, though small ones can be far off."}, "notes": ["The gradients are for atoms at rest. Vzz is the tensor's principal value of largest size. A coupling is the size of eQVzz/h, for the isotope's tabulated quadrupole moment Q (Stone, IAEA, INDC(NDS)-0833, 2021). A site's number counts its element's sites in the structure's order.", "Spin–orbit coupling is left out, which can move the gradients at and beside Sn. In our tests it moved some heavy elements' by next to nothing, and Bi's in Bi₂Se₃ by over half.", "Our tests had no ²H. Where water or a CH₃, NH₃ or NH₄ group turns, a measured coupling is an average, and can be far smaller.", "The remaining notes are on the crystal's structure and ground state.", "The gap in r²SCAN+rVV10 is typically 20 to 30% too narrow, by our tests."], "caution": "Some of these results are doubtful; see the notes after them.", "values": {"sites": {"Ba": {"Vzz_1e21_V_per_m2": -10.3, "asymmetry": 0.42, "isotope": "137Ba", "quadrupole_coupling_size_MHz": 58.8, "highest_NQR_line_MHz": 30.3}, "Sn1": {"Vzz_1e21_V_per_m2": -28.4, "asymmetry": 0.37}, "Sn2": {"Vzz_1e21_V_per_m2": -27.2, "asymmetry": 0.07}, "O1": {"Vzz_1e21_V_per_m2": 9.9, "asymmetry": 0.58, "Vzz_axis": "at 14° to the line to its nearest atom, an H", "isotope": "17O", "quadrupole_coupling_size_MHz": 6.13, "highest_NQR_line_MHz": 1.74}, "O2": {"Vzz_1e21_V_per_m2": 11.7, "asymmetry": 0.65, "Vzz_axis": "towards a neighbouring H", "isotope": "17O", "quadrupole_coupling_size_MHz": 7.21, "highest_NQR_line_MHz": 2.02}, "O3": {"Vzz_1e21_V_per_m2": -4.83, "asymmetry": 0.97, "isotope": "17O", "quadrupole_coupling_size_MHz": 2.99, "highest_NQR_line_MHz": 0.794}, "H1": {"Vzz_1e21_V_per_m2": 3.34, "asymmetry": 0.05, "isotope": "2H", "quadrupole_coupling_size_MHz": 0.231, "highest_NQR_line_MHz": 0.176}, "H2": {"Vzz_1e21_V_per_m2": 4.24, "asymmetry": 0.06, "isotope": "2H", "quadrupole_coupling_size_MHz": 0.293, "highest_NQR_line_MHz": 0.224}}}, "structure": {"cell": {"a": 7.181, "b": 5.731, "c": 7.514, "beta": 108.46}, "sites": [["Ba", "2e", 0.191, 0.25, 0.4351], ["Sn", "2e", 0.0873, 0.25, 0.8927], ["Sn", "2e", 0.6475, 0.25, 0.1425], ["O", "2e", 0.5289, 0.25, 0.3593], ["O", "2e", 0.7942, 0.25, 0.7081], ["O", "4f", 0.1466, 0.5013, 0.7247], ["H", "2e", 0.6348, 0.25, 0.4805], ["H", "2e", 0.7042, 0.25, 0.7808]], "relaxed_in": "r²SCAN+rVV10", "starting_structure": "a measured one from the Crystallography Open Database"}, "ground_state": {"method": "r²SCAN+rVV10", "program": "dft", "energy_above_hull_meV_per_atom": 30, "magnetic_order": "none"}, "notes_on_the_results": {"notes": ["By Löwdin's projections, O1's p orbital along the axis of Vzz holds 1.50 electrons, and the two across it 1.78 each on average; O2's p orbital along the axis of Vzz holds 1.48 electrons, and the two across it 1.78 each on average; O3's p orbital along the axis of Vzz holds 1.77 electrons, and the two across it 1.63 each on average. These counts move charge from anions to cations, so they compare only between sites with like neighbours, and to about 0.03 electron. In our tests such counts followed large changes of a gradient, but not always those of about 10%.", "Where the asymmetry is near 1, Vzz's sign and axis say little.", "The remaining notes are on the crystal's structure and ground state.", "The crystal's relaxation began in space group P2_1 with 18 atoms in the primitive cell, and ended within 0.03 Å of the higher symmetry of space group P2_1/m."]}, "run_times": {"this_property": ["r²SCAN+rVV10 single point with electric field gradients (18 atoms, 150 k-points): 19 s on 16 vCPUs (AMD EPYC).", "r²SCAN+rVV10 single point (18 atoms, 150 k-points): 20 s on 16 vCPUs (AMD EPYC).", "Together these used 10 vCPU-minutes."]}}